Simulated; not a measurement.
{"formula": "SrRhV2O8", "space_group": "P-3m1", "property": "magnetocrystalline anisotropy and orbital moments", "method": {"name": "r²SCAN with spin–orbit coupling, by second variation with a local stand-in for r²SCAN's exchange–correlation kernel in the spins' response", "program": "dft", "known_error": "On 20 ferromagnetic metals in our tests, given their measured structures and orders, it had the measured easy direction for 15 and the anisotropy constant within a factor of two for 10, but another order can reverse its sign."}, "notes": ["These values belong to the calculated collinear order, which may well not be the real one, and another order would have others.", "The finest k-mesh has 2,304 points, with 104 empty bands and a smearing of 0.1 eV.", "An element's sites are numbered as they come in the structure.", "The remaining notes are on the crystal's structure and ground state.", "Without a U, r²SCAN can turn an insulating oxide or halide with moments into a metal.", "r²SCAN can give a metal moments that are too large, or that the real one lacks, and can choose the wrong order."], "caution": "The crystal's structure or ground state is in some doubt; see the notes after the results.", "values": {"anisotropy_constant_MJ_per_m3": null}, "structure": {"cell": {"a": 5.5, "c": 6.702}, "sites": [["Sr", "1a", 0, 0, 0], ["Rh", "1b", 0, 0, 0.5], ["V", "2d", "1/3", "2/3", 0.2446], ["O", "2d", "1/3", "2/3", 0.9998], ["O", "6i", 0.1599, 0.8401, 0.3194]], "relaxed_in": "r²SCAN", "starting_structure": "a calculated one from the Alexandria database"}, "ground_state": {"method": "r²SCAN", "program": "dft", "energy_above_hull_meV_per_atom": 92, "magnetic_order": "ferromagnetic", "kind_of_order_is_decided_in_this_method": false}, "notes_on_the_results": {"notes": ["None of the figures below is given as a value, since it is an oxide or a halide that comes out as a metal, which is often false and then spoils the anisotropy.", "Spin–orbit coupling is added to the collinear state by second variation. In r²SCAN the spin moments within atomic spheres are Rh 0.46, O2 0.07 μB. The net spin moment gives μ₀M = 0.07 T.", "The easy axis comes out as c. Spins at right angles to it, along a, cost 1.02 meV per magnetic atom more, so K = 0.93 MJ/m³, to within about 0.90 from the k-points and their smearing.", "Orbital moments within atomic spheres, in second variation, with the spins along c and then along a, and positive where parallel to the atom's spin: Rh 0.101 and 0.104; V 0.005 and −0.004; O2 0.006 and 0.006 μB.", "The remaining notes are on the crystal's structure and ground state.", "The magnetic order is undecided, since the lowest states are too close to rank with confidence.", "The Rh ions lie on a symmetry axis and, by a rough count from the net moment, may have their d level partly filled. Uniform strains that split it led to no clearly lower state, but no run started from a Jahn–Teller distortion that alternates from ion to ion. So r²SCAN could have missed a gap that needs such a distortion, or an order of the orbitals or charges.", "The ground state's Fermi level lies about 0.4 eV below a gap of about 1.6 eV, with 1 hole between them for every 12 atoms.", "The ground state leaves out spin–orbit coupling, which is strong on Rh, and can change or remove the moments, and with them the order and any gap."]}, "run_times": {"this_property": ["r²SCAN single point with force-theorem magnetic anisotropy, 2 runs (12 atoms, 288 k-points, spin-polarised): 29 s and 92 s (2,304-point k-mesh for the non-self-consistent bands) on 16 vCPUs (AMD EPYC).", "pymatgen, Ewald sums of magnetic dipoles: 1 s on 4 vCPUs (AMD EPYC).", "Together these used 32 vCPU-minutes."]}}